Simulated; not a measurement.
{"formula": "Nb3VS6", "space_group": "P6_322", "property": "shifts of the vibrations at Γ with pressure", "method": {"name": "harmonic modes at Γ, from force constants by displacements in r²SCAN, in cells with 2% less and more volume, with the shape and atoms relaxed, in the same magnetic order", "program": "The DFT code, with our own scripts for the modes and their slopes", "known_error": "In our only test on a metal, Sb, the slope was nearly twice the measured one, while in 14 insulators without moments, half of 62 measured slopes, all under 10 cm⁻¹ per GPa, were met within 0.4."}, "notes": ["A Grüneisen parameter is −d ln ν/d ln V, and a slope is that times the frequency over the bulk modulus, both at zero pressure and 0 K.", "In our tests, two codes' Grüneisen parameters differed by up to 0.15 for lines above 170 cm⁻¹, and mostly by up to 0.4 for those from 90 to 150, and none under 90 was compared. For a line near 90 cm⁻¹ that pressure softens fast, they were −5.9 and −4.4.", "In our tests on 20 non-magnetic metals in r²SCAN, 1.5 times the k-points along each axis changed the highest line's Grüneisen parameter by 3% or less in 18, and by 10 and 14% in the other two.", "The k-points can move a metal's low modes far: in our tests a denser mesh raised one by half in one metal, and made a large imaginary one real in another.", "The remaining notes are on the crystal's structure and ground state.", "r²SCAN can give a metal moments that are too large, or that the real one lacks, and can choose the wrong order."], "caution": "Some of these results are doubtful; see the notes after them.", "structure": {"cell": {"a": 5.8, "c": 12.218}, "sites": [["Nb", "2a", 0, 0, 0], ["Nb", "4f", "1/3", "2/3", 0.5024], ["V", "2c", "1/3", "2/3", 0.25], ["S", "12i", 0.0032, 0.3346, 0.372]], "relaxed_in": "r²SCAN", "starting_structure": "a calculated one from the Materials Project"}, "values": {"highest_mode_slope_cm-1_per_GPa": 4.2, "highest_mode_gruneisen_parameter": 0.98, "least_gruneisen_parameter_of_modes_from_50_cm-1": 0.43, "modes": [{"frequency_cm-1": 75, "symmetry": "E2", "allowed_in": "Raman", "gruneisen_parameter": 1.9, "slope_cm-1_per_GPa": 1.5, "kinetic_energy_and_motion": "Nb 64%, S 36%"}, {"frequency_cm-1": 106, "symmetry": "B2", "allowed_in": "neither Raman nor infrared", "gruneisen_parameter": 2.7, "slope_cm-1_per_GPa": 2.9, "kinetic_energy_and_motion": "Nb 64%, S 36%"}, {"frequency_cm-1": 170, "symmetry": "E2", "allowed_in": "Raman", "gruneisen_parameter": 0.92, "slope_cm-1_per_GPa": 1.6, "kinetic_energy_and_motion": "V 42%, Nb 39%, S 19%"}, {"frequency_cm-1": 180, "symmetry": "E1", "allowed_in": "Raman and infrared", "gruneisen_parameter": 0.76, "slope_cm-1_per_GPa": 1.4, "kinetic_energy_and_motion": "Nb 69%, S 22%"}, {"frequency_cm-1": 186, "symmetry": "A2", "allowed_in": "infrared", "gruneisen_parameter": 0.62, "slope_cm-1_per_GPa": 1.2, "kinetic_energy_and_motion": "Nb 68%, S 32%"}, {"frequency_cm-1": 190, "symmetry": "E2", "allowed_in": "Raman", "gruneisen_parameter": 0.78, "slope_cm-1_per_GPa": 1.5, "kinetic_energy_and_motion": "Nb 45%, S 31%, V 25%"}, {"frequency_cm-1": 195, "symmetry": "B1", "allowed_in": "neither Raman nor infrared", "gruneisen_parameter": 0.92, "slope_cm-1_per_GPa": 1.9, "kinetic_energy_and_motion": "Nb 70%, S 30%"}, {"frequency_cm-1": 197, "symmetry": "B2", "allowed_in": "neither Raman nor infrared", "gruneisen_parameter": 0.79, "slope_cm-1_per_GPa": 1.6, "kinetic_energy_and_motion": "Nb 74%, S 26%"}, {"frequency_cm-1": 201, "symmetry": "E1", "allowed_in": "Raman and infrared", "gruneisen_parameter": 0.9, "slope_cm-1_per_GPa": 1.9, "kinetic_energy_and_motion": "Nb 71%, S 29%"}, {"frequency_cm-1": 205, "symmetry": "A1", "allowed_in": "Raman", "gruneisen_parameter": 1.03, "slope_cm-1_per_GPa": 2.2, "kinetic_energy_and_motion": "Nb 74%, S 26%"}, {"frequency_cm-1": 205, "symmetry": "E2", "allowed_in": "Raman", "gruneisen_parameter": 1.11, "slope_cm-1_per_GPa": 2.4, "kinetic_energy_and_motion": "Nb 64%, S 27%"}, {"frequency_cm-1": 215, "symmetry": "E1", "allowed_in": "Raman and infrared", "gruneisen_parameter": 1.36, "slope_cm-1_per_GPa": 3.0, "kinetic_energy_and_motion": "V 70%, Nb 20%"}, {"frequency_cm-1": 246, "symmetry": "A2", "allowed_in": "infrared", "gruneisen_parameter": 2.07, "slope_cm-1_per_GPa": 5.2, "kinetic_energy_and_motion": "V 76%"}, {"frequency_cm-1": 257, "symmetry": "B1", "allowed_in": "neither Raman nor infrared", "gruneisen_parameter": 1.38, "slope_cm-1_per_GPa": 3.7, "kinetic_energy_and_motion": "V 83%, S 16%"}, {"frequency_cm-1": 272, "symmetry": "E1", "allowed_in": "Raman and infrared", "gruneisen_parameter": 0.67, "slope_cm-1_per_GPa": 1.9, "kinetic_energy_and_motion": "S 95%"}, {"frequency_cm-1": 282, "symmetry": "E2", "allowed_in": "Raman", "gruneisen_parameter": 0.66, "slope_cm-1_per_GPa": 1.9, "kinetic_energy_and_motion": "S 87%"}, {"frequency_cm-1": 301, "symmetry": "E1", "allowed_in": "Raman and infrared", "gruneisen_parameter": 0.84, "slope_cm-1_per_GPa": 2.6, "kinetic_energy_and_motion": "S 88%; stretches Nb–S"}, {"frequency_cm-1": 304, "symmetry": "E2", "allowed_in": "Raman", "gruneisen_parameter": 1.07, "slope_cm-1_per_GPa": 3.4, "kinetic_energy_and_motion": "S 79%; stretches Nb–S"}, {"frequency_cm-1": 319, "symmetry": "B1", "allowed_in": "neither Raman nor infrared", "gruneisen_parameter": 0.96, "slope_cm-1_per_GPa": 3.2, "kinetic_energy_and_motion": "S 96%"}, {"frequency_cm-1": 329, "symmetry": "A2", "allowed_in": "infrared", "gruneisen_parameter": 1.11, "slope_cm-1_per_GPa": 3.8, "kinetic_energy_and_motion": "S 80%, Nb 18%; stretches Nb–S"}, {"frequency_cm-1": 331, "symmetry": "A1", "allowed_in": "Raman", "gruneisen_parameter": 0.94, "slope_cm-1_per_GPa": 3.2, "kinetic_energy_and_motion": "S 100%"}, {"frequency_cm-1": 332, "symmetry": "E2", "allowed_in": "Raman", "gruneisen_parameter": 0.73, "slope_cm-1_per_GPa": 2.5, "kinetic_energy_and_motion": "S 92%; stretches Nb–S"}, {"frequency_cm-1": 334, "symmetry": "B1", "allowed_in": "neither Raman nor infrared", "gruneisen_parameter": 0.43, "slope_cm-1_per_GPa": 1.5, "kinetic_energy_and_motion": "S 79%, Nb 21%; stretches Nb–S"}, {"frequency_cm-1": 334, "symmetry": "E1", "allowed_in": "Raman and infrared", "gruneisen_parameter": 0.92, "slope_cm-1_per_GPa": 3.2, "kinetic_energy_and_motion": "S 91%; stretches Nb–S"}, {"frequency_cm-1": 337, "symmetry": "B2", "allowed_in": "neither Raman nor infrared", "gruneisen_parameter": 1.0, "slope_cm-1_per_GPa": 3.5, "kinetic_energy_and_motion": "S 92%; stretches Nb–S"}, {"frequency_cm-1": 341, "symmetry": "A1", "allowed_in": "Raman", "gruneisen_parameter": 0.63, "slope_cm-1_per_GPa": 2.2, "kinetic_energy_and_motion": "S 79%, Nb 21%; stretches Nb–S"}, {"frequency_cm-1": 346, "symmetry": "A2", "allowed_in": "infrared", "gruneisen_parameter": 0.82, "slope_cm-1_per_GPa": 2.9, "kinetic_energy_and_motion": "S 71%, Nb 23%; stretches Nb–S"}, {"frequency_cm-1": 348, "symmetry": "B2", "allowed_in": "neither Raman nor infrared", "gruneisen_parameter": 0.95, "slope_cm-1_per_GPa": 3.4, "kinetic_energy_and_motion": "S 76%, Nb 24%; stretches Nb–S"}, {"frequency_cm-1": 352, "symmetry": "E2", "allowed_in": "Raman", "gruneisen_parameter": 0.91, "slope_cm-1_per_GPa": 3.3, "kinetic_energy_and_motion": "S 69%, Nb 31%; stretches Nb–S"}, {"frequency_cm-1": 356, "symmetry": "E1", "allowed_in": "Raman and infrared", "gruneisen_parameter": 0.87, "slope_cm-1_per_GPa": 3.2, "kinetic_energy_and_motion": "S 69%, Nb 31%; stretches Nb–S"}, {"frequency_cm-1": 369, "symmetry": "E1", "allowed_in": "Raman and infrared", "gruneisen_parameter": 1.13, "slope_cm-1_per_GPa": 4.3, "kinetic_energy_and_motion": "S 75%, Nb 22%; stretches Nb–S"}, {"frequency_cm-1": 370, "symmetry": "E2", "allowed_in": "Raman", "gruneisen_parameter": 1.14, "slope_cm-1_per_GPa": 4.4, "kinetic_energy_and_motion": "S 74%, Nb 25%; stretches Nb–S"}, {"frequency_cm-1": 383, "symmetry": "E1", "allowed_in": "Raman and infrared", "gruneisen_parameter": 1.29, "slope_cm-1_per_GPa": 5.1, "kinetic_energy_and_motion": "S 84%; stretches Nb–S and V–S"}, {"frequency_cm-1": 384, "symmetry": "E2", "allowed_in": "Raman", "gruneisen_parameter": 1.29, "slope_cm-1_per_GPa": 5.1, "kinetic_energy_and_motion": "S 86%; stretches Nb–S"}, {"frequency_cm-1": 402, "symmetry": "A1", "allowed_in": "Raman", "gruneisen_parameter": 1.24, "slope_cm-1_per_GPa": 5.1, "kinetic_energy_and_motion": "S 95%; stretches Nb–S"}, {"frequency_cm-1": 407, "symmetry": "B1", "allowed_in": "neither Raman nor infrared", "gruneisen_parameter": 1.35, "slope_cm-1_per_GPa": 5.7, "kinetic_energy_and_motion": "S 78%, V 16%; stretches V–S and Nb–S"}, {"frequency_cm-1": 414, "symmetry": "A2", "allowed_in": "infrared", "gruneisen_parameter": 1.04, "slope_cm-1_per_GPa": 4.5, "kinetic_energy_and_motion": "S 67%, Nb 27%; stretches Nb–S"}, {"frequency_cm-1": 421, "symmetry": "B2", "allowed_in": "neither Raman nor infrared", "gruneisen_parameter": 0.98, "slope_cm-1_per_GPa": 4.2, "kinetic_energy_and_motion": "S 70%, Nb 30%; stretches Nb–S"}], "bulk_modulus_GPa": 97, "percent_change_of_axes_for_1_percent_of_volume": {"a": 0.28, "c": 0.43}}, "ground_state": {"method": "r²SCAN", "program": "dft", "energy_above_hull_meV_per_atom": 0, "magnetic_order": "antiferromagnetic", "kind_of_order_is_decided_in_this_method": false}, "notes_on_the_results": {"notes": ["If it's really a metal, free electrons largely hide the infrared lines.", "A separate calculation of its harmonic spectrum, by frozen waves, found no imaginary mode at its own wavevectors.", "The remaining notes are on the crystal's structure and ground state.", "The magnetic order is undecided, since the lowest states are too close to rank with confidence.", "The ground state's bands, in r²SCAN, touch or overlap only slightly, and that functional can close a real gap."]}, "run_times": {"this_property": ["r²SCAN relaxation in a fixed cell, 5 runs (20 atoms, 324 k-points, spin-polarised): from 41 s (1 step) to 82 s (4 steps) on 16 vCPUs (AMD EPYC), summing to 5.0 min.", "r²SCAN finite-difference Γ-point phonons with their ground state, 3 runs (20 atoms, 324 k-points, spin-polarised): 35 to 40 min each on 16 vCPUs (AMD EPYC), summing to 1.9 h.", "Together these used 31 vCPU-hours."]}}